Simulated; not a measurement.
{"formula": "PtPb", "space_group": "P6_3/mmc", "property": "surface energy and work function", "of": {"face": "(0 0 0 1)", "termination": "half a plane of Pt, with Pb at 1.38 Å beneath it as cut"}, "method": {"name": "r²SCAN on a slab", "program": "dft", "known_error": "In our r²SCAN tests, work functions were 0.2 eV too low on average and up to 0.7 (37 faces of 16 crystals), and five elements' mean surface energies within 21% of measurement; compounds' are untested."}, "notes": ["The surface stress is rough: in our test on one face of a metal, it went from 0.8 to 1.9 N/m with the mesh and the thickness.", "The cut leaves half of one plane on each side, and a face that ends in a whole plane can have very different values.", "The cut breaks 18.6 Pt–Pb (2.85 Å) and 6.2 Pt–Pt (2.76 Å) bonds per nm², for the two new faces together.", "The slab is bare and stoichiometric. A learned potential (PET-OMat) chose its cut and starting positions, from which r²SCAN relaxed it. A reconstruction may have been missed, and no other thickness was tried.", "The values leave out spin–orbit coupling."], "caution": "Some of these results are doubtful; see the notes after them.", "values": {"surface_energy_J_per_m2": 1.2, "work_function_eV": 4.22, "tensile_surface_stress_averaged_over_directions_N_per_m": 1.6, "outer_atoms_move_out_from_slab_middle_A": {"Pt": -0.4}}, "structure": {"cell": {"a": 4.32, "c": 5.522}, "sites": [["Pt", "2a", 0, 0, 0], ["Pb", "2c", "1/3", "2/3", 0.25]], "relaxed_in": "r²SCAN", "starting_structure": "a calculated one from the Materials Project", "slab": {"atoms": 24, "thickness_A": 16.6, "surface_cell": {"a": 4.32, "b": 7.48, "gamma": 90.0}}}, "ground_state": {"method": "r²SCAN", "program": "dft", "energy_above_hull_meV_per_atom": 0, "magnetic_order": "none"}, "notes_on_the_results": {"notes": ["Relaxing moves Pb atoms by up to 1.0 Å, so the values are of a face that has rearranged, and may no longer end as it was cut.", "Another cut of this face gives 1.26 J/m², as the mean of its two sides.", "The remaining notes are on the crystal's structure and ground state.", "Learned potentials relaxed some other structures of this formula and put them higher, and DFT didn't calculate them, so one may still be lower."]}, "run_times": {"this_property": ["The learned potential PET-OMat, first guess at the structure, which DFT may not use (4 atoms): 10 s on 4 vCPUs (AMD EPYC).", "The learned potential PET-OMat, screening and relaxations of candidate slabs, 3 runs (at most 112 atoms): from 30 s (1 face) to 1.8 min (13 faces) on 16 vCPUs (AMD EPYC), summing to 3.0 min.", "r²SCAN relaxation in a fixed cell (16 atoms, 63 k-points, cell with vacuum, 4 steps): 88 s on 4 vCPUs (Intel Xeon Platinum 8259CL).", "r²SCAN single point (16 atoms, 130 k-points, cell with vacuum): 20 s on 16 vCPUs (Intel Xeon).", "r²SCAN single point (4 atoms, 2,340 k-points): 31 s on 4 vCPUs (AMD EPYC 9R45).", "r²SCAN relaxation in a fixed cell, 4 runs (cell with vacuum): from 8 s (12 atoms, 81 k-points, 5 steps) to 87 s (40 atoms, 30 k-points, 5 steps) on 16 vCPUs (AMD EPYC), summing to 3.7 min.", "r²SCAN single point, 3 runs: from 13 s (4 atoms, 2,028 k-points) to 73 s (4 atoms, 2,184 k-points) on 4 vCPUs (AMD EPYC), summing to 2.0 min.", "r²SCAN single point, 5 runs: from 15 s (8 atoms, 1,248 k-points) to 79 s (40 atoms, 56 k-points, cell with vacuum) on 16 vCPUs (AMD EPYC), summing to 3.9 min.", "Together these used 3.2 vCPU-hours.", "These runs were for 5 cuts of its faces together."]}}